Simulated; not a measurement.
{"material": "amorphous SiO₂/largely crystalline HfO₂ with an oxide layer of 75% La and 25% Zr", "family": "dipole layers between amorphous silica and largely crystalline hafnia", "design": {"dopant": "La", "codopant": "Zr", "share": 25}, "added_cations_1e14_per_cm2": {"La": 5.44, "Zr": 1.81}, "method": "Learned potentials made this structure. NEP89 quenched the two films, and PET-MAD relaxed them, and then, with every mass set to 25 u, melted the middle of the stack at 5000 K, held it at 3200 K for 4.5 ps, cooled it to 1400 K in 9 ps and then to 100 K, and relaxed it. r²SCAN at 500 eV (PAW, Γ point, dipole correction) then relaxed it for up to 12 steps, towards 0.12 eV/Å. Atoms tagged 0 stayed where the potentials put them, and those tagged 2 moved as one body. The undoped stacks' and crystalline oxides' values were calculated beforehand in the DFT code, with the same PAW files. A threshold shift is the vacuum step of a blank, which is the same stack with a layer of HfO₂, less this stack's.", "check_against_measurements": "This method missed its check: for six elements, differences between mean shifts were 0.32 V off, where 0.25 was allowed and predicting no change gives 0.44. That supports a large change's direction, and not its size. The other quantities are unchecked. No measured shift was compared for Zr.", "limits": "There is no silicon channel, gate metal or fixed charge, and the layer was put at the interface by hand. The potentials have no explicit long-range electrostatics. PET-MAD's energies favour large dipoles more than r²SCAN's do, so it probably exaggerates differences between layers. The slab's free faces can set its gap. The melt's height is fixed by an assumed volume for each oxide, which the added thickness mostly repeats.", "note": "This is one small glass. Its step scatters from glass to glass by 0.6 to 1.2 V, depending on the layer, so only the mean of many is a prediction. A state's shares are as the DFT code divides it among the atoms, and another division would give other shares.", "zero_of_the_shifts": "The blank only adds HfO₂ to HfO₂, which should shift nothing, yet its vacuum step lies 0.26 ± 0.05 V from that of the stack with no layer, for an unknown cause. So the zero of these shifts is unsure by about that much, and those from the blank were mostly more negative than the measured ones.", "threshold_shift_of_all_cells_V": {"mean": -0.582, "standard_error": 0.071, "cells": 128, "mean_from_the_stack_with_no_layer": -0.317}, "r2SCAN": {"vacuum_step_hafnia_less_silica_eV": -0.473, "slab_gap_eV": 4.239, "highest_filled_state_shares": {"Si": 0.0, "O": 0.95, "Hf": 0.04, "Zr": 0.0, "La": 0.0}, "lowest_empty_state_shares": {"Si": 0.01, "O": 0.43, "Hf": 0.12, "Zr": 0.02, "La": 0.42}, "threshold_shift_V": -1.44, "largest_force_left_eV_per_angstrom": 0.088, "dopants": {"La": {"effective_coordination_number": 5.85, "oxygen_bond_angstrom": 2.465, "share_of_its_oxygens_on_Si": 0.38, "share_of_its_oxygens_on_Hf": 0.46}, "Zr": {"effective_coordination_number": 5.3, "oxygen_bond_angstrom": 2.095, "share_of_its_oxygens_on_Si": 0.3, "share_of_its_oxygens_on_Hf": 0.3}}, "Si_O_Si_bridges": 44, "oxygens_on_one_Si": 8, "O_O_bonds": 0}, "structure_from_the_learned_potentials": {"cell_angstrom": [10.5, 10.5, 29.0], "elements": "Si Si O O O O Si Si O Si Si Si O O Si O O O O O Si Si Si O Si Si O O Si Si O Si O O O O O Si Si O O O O O O O O O O O Si O Si O O O Si O O O Si O O O O O O O O Si Si O O O O O O O O Hf Hf O Hf Hf O O Hf O O Hf Hf O O O Hf O O O O O O O Hf O O Hf Hf Hf Hf O O Hf Hf O O O Hf Hf O O O O O O Hf O O Hf Hf O O O O Hf O O Hf O O O Hf O Hf O Zr O O O La La O O O O Zr La O O O La La O O O La", "tags": "010100010111011111010101011000001110111100011011101101011010000110011010122222112222222112211212121211111112222112212221112122121212211111221111111111111111111111111", "positions_angstrom": [[0.085, 1.847, 6.181], [0.987, 8.032, 9.128], [5.733, 1.923, 8.844], [10.244, 1.917, 13.765], [9.48, 2.924, 5.55], [9.494, 8.159, 6.121], [8.336, 3.964, 6.177], [10.154, 8.843, 11.51], [6.788, 7.422, 5.891], [2.954, 2.744, 11.28], [6.871, 2.145, 10.02], [3.888, 0.119, 12.883], [6.843, 3.628, 5.602], [3.46, 6.68, 11.688], [4.538, 7.841, 11.274], [3.404, 4.01, 12.204], [6.031, 7.511, 11.842], [9.951, 10.389, 11.953], [8.656, 5.58, 6.072], [7.614, 7.622, 14.17], [0.212, 9.227, 6.472], [0.285, 3.944, 11.082], [4.4, 2.756, 8.449], [9.374, 4.055, 11.98], [8.275, 7.118, 6.553], [8.887, 7.118, 9.551], [1.018, 8.708, 10.601], [4.267, 8.167, 5.11], [3.259, 9.254, 5.86], [3.869, 7.798, 8.228], [1.657, 8.867, 5.749], [5.261, 3.991, 5.863], [6.678, 2.76, 13.759], [8.258, 5.89, 10.351], [10.227, 7.878, 12.785], [4.216, 2.88, 5.238], [4.044, 9.201, 12.056], [6.657, 1.363, 12.964], [6.589, 6.805, 13.219], [3.58, 3.077, 9.807], [1.594, 2.156, 5.632], [10.28, 0.24, 5.985], [2.362, 7.375, 8.656], [4.646, 7.99, 9.657], [2.92, 10.344, 14.133], [8.092, 7.309, 8.173], [8.34, 1.723, 9.451], [3.47, 1.338, 11.881], [7.007, 3.669, 10.619], [3.715, 9.208, 7.43], [7.957, 4.732, 11.395], [8.913, 8.425, 10.509], [5.203, 6.975, 5.789], [7.322, 5.377, 12.747], [8.313, 3.641, 7.757], [7.947, 0.529, 13.542], [9.601, 0.491, 13.422], [0.012, 2.103, 7.783], [10.425, 6.804, 9.14], [4.516, 6.73, 7.229], [3.172, 1.799, 5.909], [5.078, 5.465, 5.163], [3.427, 1.845, 7.52], [1.319, 2.697, 11.263], [10.121, 3.776, 9.625], [3.462, 0.288, 5.353], [4.916, 3.97, 7.476], [5.275, 6.457, 14.085], [6.56, 1.273, 11.344], [9.313, 2.744, 8.651], [2.593, 5.448, 12.342], [0.502, 9.185, 8.091], [10.468, 7.551, 18.21], [4.208, 4.147, 22.077], [1.732, 2.391, 23.835], [4.54, 5.896, 23.889], [9.79, 2.389, 23.89], [1.732, 5.894, 23.836], [8.007, 2.308, 20.18], [9.312, 5.934, 18.766], [3.098, 9.393, 22.362], [6.98, 9.395, 23.834], [5.686, 7.642, 23.464], [0.434, 4.139, 23.465], [4.208, 0.644, 22.078], [1.68, 7.644, 21.876], [0.433, 7.64, 23.464], [5.224, 0.55, 18.188], [5.3, 4.192, 18.092], [0.436, 0.64, 23.465], [8.348, 9.392, 22.362], [0.286, 2.435, 19.584], [7.895, 7.491, 18.267], [9.46, 0.641, 22.077], [4.099, 2.422, 18.348], [6.931, 7.64, 21.877], [2.79, 7.721, 18.286], [1.732, 9.392, 23.835], [8.11, 9.343, 20.163], [6.982, 5.895, 23.836], [8.188, 4.21, 18.364], [2.82, 9.452, 20.214], [6.713, 4.061, 19.734], [2.745, 4.145, 18.18], [5.519, 9.369, 20.062], [1.388, 7.685, 19.754], [1.445, 4.156, 19.758], [3.097, 5.896, 22.362], [5.683, 0.642, 23.464], [4.54, 9.392, 23.889], [6.978, 2.392, 23.834], [4.087, 9.366, 18.639], [9.253, 9.355, 18.349], [9.791, 5.89, 23.887], [1.68, 4.143, 21.879], [8.697, 8.716, 16.31], [8.347, 2.39, 22.363], [8.348, 5.891, 22.362], [4.538, 2.396, 23.89], [0.299, 9.472, 19.802], [2.675, 0.582, 18.068], [0.135, 4.527, 18.099], [9.458, 4.138, 22.078], [5.517, 2.379, 19.836], [3.098, 2.395, 22.362], [6.93, 0.642, 21.878], [2.788, 2.374, 20.142], [5.683, 4.144, 23.466], [9.524, 2.637, 17.84], [6.928, 4.144, 21.879], [8.04, 5.922, 20.309], [1.68, 0.645, 21.877], [9.459, 7.642, 22.075], [6.616, 7.614, 19.84], [10.418, 0.574, 17.789], [2.823, 5.887, 20.156], [6.735, 0.651, 19.76], [10.211, 10.019, 14.57], [4.209, 7.644, 22.076], [9.79, 9.39, 23.889], [1.378, 0.708, 19.647], [0.29, 5.92, 20.167], [4.097, 5.908, 18.493], [3.768, 5.966, 16.413], [6.912, 7.609, 16.311], [0.304, 2.904, 16.23], [2.366, 5.706, 13.901], [1.2, 5.239, 11.461], [6.399, 0.739, 16.094], [3.484, 7.879, 14.813], [8.125, 2.411, 16.346], [5.368, 0.504, 13.504], [5.436, 8.985, 15.895], [5.56, 5.856, 19.97], [9.915, 7.849, 14.783], [1.422, 5.332, 16.172], [4.481, 2.294, 16.333], [5.324, 7.654, 18.156], [6.979, 5.663, 16.124], [8.922, 3.714, 14.614], [5.272, 4.39, 15.457], [9.875, 5.821, 15.215], [7.788, 0.298, 18.069], [1.282, 7.788, 15.519], [1.264, 0.856, 15.738]]}, "structure_after_r2SCAN": {"cell_angstrom": [10.5, 10.5, 29.0], "elements": "Si Si O O O O Si Si O Si Si Si O O Si O O O O O Si Si Si O Si Si O O Si Si O Si O O O O O Si Si O O O O O O O O O O O Si O Si O O O Si O O O Si O O O O O O O O Si Si O O O O O O O O Hf Hf O Hf Hf O O Hf O O Hf Hf O O O Hf O O O O O O O Hf O O Hf Hf Hf Hf O O Hf Hf O O O Hf Hf O O O O O O Hf O O Hf Hf O O O O Hf O O Hf O O O Hf O Hf O Zr O O O La La O O O O Zr La O O O La La O O O La", "tags": "010100010111011111010101011000001110111100011011101101011010000110011010122222112222222112211212121211111112222112212221112122121212211111221111111111111111111111111", "positions_angstrom": [[0.085, 1.847, 6.181], [0.978, 8.018, 9.122], [5.733, 1.923, 8.844], [10.08, 1.846, 13.683], [9.48, 2.924, 5.55], [9.494, 8.159, 6.121], [8.336, 3.964, 6.177], [10.101, 8.805, 11.473], [6.788, 7.422, 5.891], [2.903, 2.652, 11.236], [6.879, 2.099, 9.996], [3.768, -0.003, 12.801], [6.843, 3.628, 5.602], [3.453, 6.538, 11.589], [4.499, 7.741, 11.232], [3.348, 3.887, 12.208], [5.993, 7.421, 11.779], [9.862, 10.341, 11.908], [8.656, 5.58, 6.072], [7.509, 7.505, 14.088], [0.212, 9.227, 6.472], [0.252, 3.884, 11.068], [4.4, 2.756, 8.449], [9.34, 3.996, 11.955], [8.275, 7.118, 6.553], [8.887, 7.081, 9.538], [0.99, 8.682, 10.599], [4.267, 8.167, 5.11], [3.259, 9.254, 5.86], [3.869, 7.798, 8.228], [1.657, 8.867, 5.749], [5.261, 3.991, 5.863], [6.495, 2.651, 13.666], [8.258, 5.851, 10.334], [10.135, 7.802, 12.716], [4.216, 2.88, 5.238], [3.935, 9.062, 12.015], [6.538, 1.249, 12.891], [6.494, 6.678, 13.148], [3.558, 3.058, 9.795], [1.594, 2.156, 5.632], [10.28, 0.24, 5.985], [2.362, 7.375, 8.656], [4.654, 7.968, 9.636], [2.788, 10.236, 14.038], [8.092, 7.309, 8.173], [8.353, 1.694, 9.429], [3.395, 1.215, 11.78], [7.0, 3.621, 10.578], [3.715, 9.208, 7.43], [7.943, 4.68, 11.354], [8.879, 8.406, 10.454], [5.203, 6.975, 5.789], [7.239, 5.266, 12.691], [8.313, 3.641, 7.757], [7.813, 0.419, 13.491], [9.466, 0.409, 13.376], [0.012, 2.103, 7.783], [10.425, 6.782, 9.115], [4.516, 6.73, 7.229], [3.172, 1.799, 5.909], [5.078, 5.465, 5.163], [3.427, 1.845, 7.52], [1.268, 2.62, 11.222], [10.104, 3.785, 9.603], [3.462, 0.288, 5.353], [4.916, 3.97, 7.476], [5.168, 6.352, 13.999], [6.522, 1.19, 11.276], [9.313, 2.744, 8.651], [2.565, 5.348, 12.284], [0.502, 9.185, 8.091], [10.248, 7.308, 18.054], [3.931, 3.9, 21.921], [1.454, 2.145, 23.679], [4.263, 5.65, 23.733], [9.513, 2.143, 23.734], [1.454, 5.648, 23.68], [7.75, 2.054, 20.016], [9.081, 5.709, 18.647], [2.82, 9.147, 22.206], [6.703, 9.149, 23.678], [5.408, 7.396, 23.308], [0.157, 3.892, 23.309], [3.931, 0.398, 21.922], [1.403, 7.398, 21.72], [0.156, 7.394, 23.307], [4.96, 0.335, 18.057], [5.085, 3.963, 17.935], [0.159, 0.393, 23.309], [8.071, 9.146, 22.206], [0.04, 2.219, 19.475], [7.666, 7.244, 18.113], [9.183, 0.394, 21.921], [3.857, 2.206, 18.206], [6.653, 7.394, 21.72], [2.556, 7.466, 18.138], [1.454, 9.145, 23.679], [7.85, 9.085, 20.016], [6.705, 5.649, 23.68], [7.97, 3.983, 18.249], [2.557, 9.218, 20.046], [6.47, 3.83, 19.582], [2.52, 3.934, 18.038], [5.254, 9.13, 19.917], [1.144, 7.452, 19.604], [1.199, 3.934, 19.616], [2.82, 5.649, 22.206], [5.406, 0.396, 23.308], [4.262, 9.146, 23.733], [6.701, 2.145, 23.678], [3.851, 9.129, 18.491], [9.014, 9.136, 18.22], [9.514, 5.644, 23.731], [1.403, 3.896, 21.723], [8.497, 8.524, 16.207], [8.07, 2.143, 22.207], [8.07, 5.644, 22.206], [4.26, 2.15, 23.734], [0.044, 9.229, 19.664], [2.416, 0.347, 17.9], [-0.087, 4.324, 17.982], [9.181, 3.892, 21.922], [5.264, 2.16, 19.692], [2.82, 2.149, 22.206], [6.653, 0.396, 21.722], [2.537, 2.13, 19.975], [5.405, 3.898, 23.31], [9.3, 2.419, 17.737], [6.651, 3.898, 21.723], [7.773, 5.694, 20.157], [1.403, 0.399, 21.721], [9.182, 7.395, 21.919], [6.375, 7.381, 19.685], [10.17, 0.372, 17.699], [2.567, 5.652, 20.01], [6.464, 0.415, 19.613], [10.052, 9.918, 14.518], [3.932, 7.398, 21.919], [9.513, 9.144, 23.733], [1.116, 0.472, 19.498], [0.029, 5.697, 20.054], [3.873, 5.676, 18.369], [3.592, 5.766, 16.279], [6.734, 7.37, 16.174], [0.077, 2.727, 16.151], [2.292, 5.621, 13.826], [1.183, 5.17, 11.4], [6.176, 0.534, 15.977], [3.327, 7.753, 14.721], [7.891, 2.189, 16.254], [5.255, 0.366, 13.402], [5.266, 8.782, 15.79], [5.305, 5.62, 19.836], [9.76, 7.739, 14.697], [1.223, 5.249, 16.113], [4.204, 2.092, 16.178], [5.097, 7.418, 18.011], [6.859, 5.417, 15.921], [8.698, 3.598, 14.588], [5.044, 4.183, 15.323], [9.719, 5.702, 15.079], [7.52, 0.027, 17.932], [1.121, 7.669, 15.438], [1.134, 0.748, 15.666]]}, "run_times": ["melt and quench of 2 cells with the learned potential PET-MAD, 64 runs (165 atoms): 2,070 to 5,464 s each on 4 vCPUs (AMD EPYC, Intel Xeon).", "r²SCAN relaxation, 128 runs (165 atoms): 116 to 907 s each on 16 vCPUs (AMD EPYC, Intel Xeon).", "HSE06 single point, 4 runs (165 atoms): 551 to 879 s each on 16 vCPUs (AMD EPYC, Intel Xeon)."]}